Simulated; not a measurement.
{"formula": "RuSeS", "space_group": "Pmn2_1", "property": "Mössbauer parameters", "of": {"nucleus": "99Ru"}, "method": {"name": "r²SCAN", "program": "dft", "known_error": "In our tests its isomer shifts missed 11 measured ones by 0.06 mm/s on average, of a range of 1.9."}, "notes": ["The parameters are for atoms at rest. Velocities are for the γ ray of 89.4 keV. The coupling is eQVzz, for the excited level's tabulated quadrupole moment Q of +231 mb (Stone, IAEA, INDC(NDS)-0833, 2021).", "The isomer shift is against Ru metal, from the density at the nucleus by a straight line that is fitted to the measured shifts of 11 sites. Four of those are complex ions, which we calculated in salts of our own choice. We haven't compared this nucleus's calculated couplings with measured ones.", "Where the asymmetry is near 1, the signs and Vzz's axis say little."], "caution": "The crystal's structure or ground state is in some doubt; see the notes after the results.", "structure": {"cell": {"a": 3.67, "b": 4.741, "c": 5.819}, "sites": [["Ru", "2a", 0, 0.2365, 0], ["Se", "2a", 0, 0.4542, 0.3801], ["S", "2a", 0, 0.0464, 0.6253]], "relaxed_in": "r²SCAN", "starting_structure": "a calculated one from the Alexandria database"}, "values": {"sites": {"Ru": {"isomer_shift_mm_per_s": -0.48, "quadrupole_coupling_mm_per_s": 0.36, "Vzz_1e21_V_per_m2": 4.71, "asymmetry": 0.9, "Vzz_axis": "at 49° to its shortest bond (to S)"}}}, "ground_state": {"method": "r²SCAN", "program": "dft", "energy_above_hull_meV_per_atom": 44, "magnetic_order": "none"}, "notes_on_the_results": {"notes": ["By Löwdin's projections, Ru's d orbitals hold 7.35 electrons, and dxy + dx²−y² − (dxz + dyz)/2 − dz² is +0.07, with z along the axis of Vzz. These counts move charge from anions to cations, so they compare only between sites with like neighbours, and to about 0.03 electron. A positive imbalance makes Vzz more positive, but uneven p orbitals, which aren't counted, often outweigh it.", "The remaining notes are on the crystal's structure and ground state.", "Another structure of this formula, one from the Materials Project in space group P2_13, lies 25 meV per atom below the crystal.", "At its size, the gap in r²SCAN is typically 20 to 40% too narrow, by our tests, and can be under half the real one."]}, "run_times": {"this_property": ["r²SCAN single point with electric field gradients (6 atoms, 400 k-points): 10 s on 4 vCPUs (AMD EPYC).", "r²SCAN single point (6 atoms, 400 k-points): 13 s on 4 vCPUs (AMD EPYC).", "Together these used 92 vCPU-seconds."]}}